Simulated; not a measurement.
{"formula": "MnFeRu4Ga2", "space_group": "P4/mmm", "property": "Bader charges", "method": {"name": "r²SCAN, with Bader's analysis of the density", "program": "our DFT code", "known_error": "In our tests on over 100 crystals, our DFT code's and VASP's mean charges of an element differed by 0.01 e in the median, and by about 0.3 e at most, in perchlorates, where our DFT code's match a calculation with all the electrons."}, "notes": ["A Bader charge is not an oxidation state: in a salt it's usually smaller, and in an alloy it also counts how the atoms share the space.", "Our own script averages the atoms' charges, and gives any maximum of the density on a bond between two like atoms of a non-metal or metalloid to those atoms.", "Electrons between the atoms, as in an electride, count as an atom's unless the density has a maximum there.", "The remaining notes are on the crystal's structure and ground state.", "r²SCAN puts the magnetic metals Cr, Fe and Co too low in energy beside many of their compounds, so one that has been made can seem unstable, most of all where that element is among its competing phases.", "r²SCAN can give a metal moments that are too large, or that the real one lacks, and can choose the wrong order."], "values": {"mean_charges_e": {"Mn": 0.76, "Fe": 0.6, "Ru": -0.55, "Ga": 0.42}, "mean_basin_volumes_Å3": {"Mn": 9.7, "Fe": 10.0, "Ru": 16.0, "Ga": 11.0}}, "structure": {"cell": {"a": 4.213, "c": 5.953}, "sites": [["Mn", "1a", 0, 0, 0], ["Fe", "1d", 0.5, 0.5, 0.5], ["Ru", "4i", 0, 0.5, 0.2503], ["Ga", "1b", 0, 0, 0.5], ["Ga", "1c", 0.5, 0.5, 0]], "relaxed_in": "r²SCAN", "starting_structure": "a calculated one from the Open Quantum Materials Database"}, "ground_state": {"method": "r²SCAN", "program": "our DFT code", "energy_above_hull_meV_per_atom": 1, "magnetic_order": "antiferromagnetic"}, "run_times": {"this_property": ["Our DFT code, r²SCAN single point with Bader charges (16 atoms, 432 k-points, spin-polarised): 55 s on 16 vCPUs (AMD EPYC)."]}}